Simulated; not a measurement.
{"formula": "Mg8PdCu2", "space_group": "Immm", "property": "optical response and colour of a metal", "method": {"name": "r²SCAN", "program": "dft", "known_error": "In our tests on 21 metals, its reflectance near 633 nm missed the measured one by 4 percentage points in the median, but by 19 to 28 in copper, TiN and AuAl₂, and in an earlier test by 38 in VN."}, "notes": ["The spectrum is that of independent particles, without local fields or spin–orbit coupling. The free electrons' damping isn't calculated, but taken as 0.1 eV. The transitions between bands are smeared by 0.1 eV, and their lifetimes, which would smooth peaks and dips, are left out.", "A reflectance is a flat surface's at normal incidence, and the colour is that of its mirror reflection in daylight. They and ε are means over polarisations. The film is free-standing and has that mean ε, and the sunlight is AM1.5G. The sphere is far smaller than the wavelength, and a value for a range is a mean over photon energy. The dip is the lowest clear local minimum from 390 to 750 nm, and its place is only rough.", "The lowest plasmon is taken as the first energy at which ε₁ rises through zero with an ε₂ under 2, or under 5 if that zero is sharp. The strongest peak of energy loss can lie far higher. Over 8 eV ε₁ often grazes zero, so the plasmon can be many eV wide, and another zero could have counted. Its energy hasn't been tested against measurement."], "structure": {"cell": {"a": 4.441, "b": 7.385, "c": 12.328}, "sites": [["Mg", "4g", 0, 0.3091, 0], ["Mg", "4i", 0, 0, 0.1423], ["Mg", "8l", 0, 0.2189, 0.3426], ["Pd", "2b", 0, 0.5, 0.5], ["Cu", "4j", 0.5, 0, 0.3061]], "relaxed_in": "r²SCAN", "starting_structure": "a calculated one from the Alexandria database"}, "values": {"unscreened_plasma_energy_of_free_electrons_eV": 6.13, "least_unscreened_plasma_energy_over_polarisations_eV": 5.63, "polarisation_of_plasmon_and_onset": "along a", "lowest_plasmon_eV": 11.96, "interband_onset_eV": null, "reflectance_percent": {"450 nm": 74, "550 nm": 74, "633 nm": 63, "650 nm": 62}, "permittivity_at_633_nm": {"ε1": -8.1, "ε2": 23}, "dip_in_reflectance": {"wavelength_nm": 670, "reflectance_percent": 61}, "interband_ε2": {"0.5 eV": 115, "0.75 eV": 56, "1 eV": 29, "1.25 eV": 17, "1.5 eV": 14, "2 eV": 24, "3 eV": 7.2, "5 eV": 2.3}, "plasmonic_quality_−ε1/ε2_at_633_nm": 0.35, "colour_CIELAB": {"L*": 88, "a*": -5, "b*": -2, "C*": 5}, "sunlight_absorbed_by_an_opaque_piece_percent": 23, "daylight_through_a_10_nm_film_percent": 19, "width_of_hyperbolic_range_eV": 0.0, "absorption_of_a_small_sphere_in_water_um2_per_um3": {"400 to 700 nm": 13, "700 to 1350 nm": 4.0}, "mean_interband_ε2_from_800_to_2500_nm": 39}, "ground_state": {"method": "r²SCAN", "program": "dft", "energy_above_hull_meV_per_atom": 62, "magnetic_order": "none"}, "notes_on_the_results": {"notes": ["The free electrons' plasma energy is 6.13 eV (6.9 along a, 5.8 along b and 5.6 along c). The plasmon is given for light polarised along a, where the crystal conducts best. With the transitions between bands, the lowest plasmon lies at 11.96 eV, where that polarisation's ε₁ rises through zero and ε₂, with the free electrons' part, is 0.47.", "Up to 8 eV, the mean ε₂ of the transitions between bands has a local peak of 24 at 2.0 eV. For light polarised along a, the ε₂ of the transitions between bands is already over 1 at 0.3 eV, the lowest energy that is looked at, so no onset is given. A clear window, in which it stays under 1 just above the plasmon, is looked for only where the plasmon lies under 5 eV.", "At 633 nm, depending on the polarisation, it reflects 58% along a, 66% along b and 65% along c, a contrast of 8 points.", "Between 0.5 and 5 eV, a small sphere of it in water absorbs with its most prominent peak at 1.76 eV, where its cross-section for each volume is 11 μm² per μm³ and ε is −6.3 + 14i for the polarisation that absorbs most. By 5 eV that cross-section has risen further, to 231. The sphere's plasmon needs ε₁ near −3.5 and a small ε₂."]}, "run_times": {"this_property": ["r²SCAN single point with independent-particle optics (11 atoms, 300 k-points, 150-point k-mesh for the optics, 135 bands, k·p interpolation between the k-points): 2.3 min on 4 vCPUs (Intel Xeon)."]}}